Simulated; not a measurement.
{"formula": "LiMgPSe4", "space_group": "I-4", "property": "refractive index and optical absorption", "method": {"name": "r²SCAN+rVV10 by independent particles, moved to HSE06's gap, without excitons, local fields, phonons or spin–orbit coupling", "program": "dft", "known_error": "In our tests on 54 crystals with direct gaps over 1.2 eV, it missed the refractive index measured below the gap by 3% on average, while Abbe numbers were about a quarter too high, and absorption near the edge was often only half the measured."}, "notes": ["Local fields, which are strong in a molecule or a molecular ion, would lower the index most along its bonds, and can halve the birefringence.", "The onsets share the error of HSE06's gap. In our tests on 150 semiconductors to which it gave 1 to 4 eV, HSE06 missed the measured gap by 0.3 eV on average, and was up to about 1 eV too narrow in ionic ones.", "Coordinates of k are in the reciprocal axes of the conventional cell.", "The remaining notes are on the crystal's structure and ground state.", "The gap in r²SCAN+rVV10 is typically 20 to 30% too narrow, by our tests."], "structure": {"cell": {"a": 6.264, "c": 9.249}, "sites": [["Li", "2a", 0, 0, 0], ["Mg", "2b", 0, 0, 0.5], ["P", "2c", 0, 0.5, 0.25], ["Se", "8g", 0.2145, 0.2788, 0.1331]], "relaxed_in": "r²SCAN+rVV10", "starting_structure": "a calculated one from the Alexandria database"}, "values": {"refractive_index_at_long_wavelengths": 2.24, "electronic_permittivity": 5.0, "refractive_index_at_589_nm": 2.35, "refractive_index_at_589_nm_by_polarisation": {"across c": 2.39, "along c": 2.27}, "birefringence_at_long_wavelengths": 0.111, "birefringence_at_589_nm": 0.122, "abbe_number": 14, "onset_of_direct_absorption_at_1_per_μm_eV": 3.21, "onset_above_band_gap_eV": 0.54, "onset_of_direct_absorption_at_10_per_μm_eV": 3.92, "direct_absorption_at_589_nm_per_μm": 0, "efficiency_of_an_ideal_solar_cell_0.5_μm_thick_by_direct_absorption_percent": 2.5}, "ground_state": {"method": "r²SCAN+rVV10", "program": "dft", "energy_above_hull_meV_per_atom": 77, "magnetic_order": "none"}, "notes_on_the_results": {"notes": ["Every transition is moved up by 0.68 eV, which makes the least direct gap 3.01 eV, as in HSE06. The band gap in HSE06 is 2.66 eV, and without phonons nothing is absorbed between the two.", "The transition across r²SCAN+rVV10's least direct gap, at the zone-boundary point k = (0, 0, 1), is weak: its Kane energy 2|p|²/m is 0.02 eV, as a mean over polarisations (0.03 across c and 0.00 along c). That is summed over the 2 transitions within about 0.03 eV of the lowest. The first transition at that point whose mean Kane energy is 1 eV or more lies 1.77 eV higher.", "Some polarisation reaches 1 per μm at 3.13 eV, and at 3.28 eV all of them do, a spread of 0.16 eV. By axis, it is first reached at 3.28 eV across c and 3.13 eV along c.", "Up to 10 eV, the mean ε₂, smoothed by 0.1 eV, has peaks of 5.5 at 4.7 eV, 8.4 at 5.4 eV, 8.2 at 7.8 eV and 7.5 at 9.2 eV.", "Sunlight (AM1.5G) offers 4.4 mA/cm² above the band gap of 2.66 eV, of which a film 500 nm thick on a mirror, with no reflection at its front, absorbs 1.2 by direct transitions. With only the radiative loss of a perfect absorber with that gap, a film's efficiency would be 2.5%. With so indirect a gap a real film also absorbs with a phonon's help, as silicon does, and could be far more efficient."]}, "run_times": {"this_property": ["HSE06 single point with band energies (7 atoms, 4×4×4 k-mesh, bands at 1 k-point): 16 s on 16 vCPUs (Intel Xeon).", "r²SCAN+rVV10 single point with independent-particle optics (7 atoms, 5×5×5 k-mesh, 75 bands, k·p interpolation between the k-points): 34 s on 4 vCPUs (Intel Xeon).", "r²SCAN+rVV10 single point with independent-particle optics (7 atoms, 5×5×5 k-mesh, 1 k-point for the optics, 13 empty bands): 22 s on 4 vCPUs (Intel Xeon).", "Together these used 8.0 vCPU-minutes."]}}